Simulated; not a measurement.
{"formula": "MgZnPtO4", "space_group": "Imma", "property": "surface energy and band edges", "of": {"face": "(1 1 0)", "termination": "half a plane of Zn, with 2 O at 0.97 Å beneath it as cut"}, "method": {"name": "r²SCAN on a slab, with HSE06 for the band edges that are marked so", "program": "dft", "known_error": "In our tests on ten faces, ionisation energies were on average 0.4 eV off in HSE06 and 0.8 in r²SCAN, and up to 1.1 and 1.7 too low (MgO), and seven faces' affinities 0.3 and 0.4 eV off on average, and up to 0.9 and 1.2; the surface energy is untested."}, "notes": ["The band edges are the crystal's own, and leave out the face's states in the gap.", "The cut leaves half of one plane on each side, and a face that ends in a whole plane can have very different values.", "The slab is bare and stoichiometric. A learned potential (PET-OMat) chose its cut and starting positions, from which r²SCAN relaxed it, with its middle held. A reconstruction may have been missed.", "The values leave out spin–orbit coupling.", "The remaining notes are on the crystal's structure and ground state.", "The gap of an oxide of Zn, Cd, In or tetravalent Sn in r²SCAN is often half the real one."], "caution": "Some of these results are doubtful; see the notes after them.", "values": {"surface_energy_J_per_m2": 1.68, "ionisation_energy_eV": 5.48, "electron_affinity_eV": 4.12, "ionisation_energy_hse06_eV": 6.33, "electron_affinity_hse06_eV": 3.63, "gap_at_face_eV": 0.43, "filled_surface_states_above_valence_top_eV": 0.29, "empty_surface_states_below_conduction_bottom_eV": 0.64, "tensile_surface_stress_averaged_over_directions_N_per_m": 0.4, "outer_atoms_move_out_from_slab_middle_A": {"Zn": -0.85}}, "structure": {"cell": {"a": 5.913, "b": 6.125, "c": 8.488}, "sites": [["Mg", "4c", 0.25, 0.25, 0.25], ["Zn", "4e", 0, 0.25, 0.6479], ["Pt", "4a", 0, 0, 0], ["O", "8h", 0, 0.0215, 0.2384], ["O", "8i", 0.2263, 0.25, 0.0025]], "relaxed_in": "r²SCAN", "starting_structure": "a calculated one from the Alexandria database", "slab": {"atoms": 140, "thickness_A": 21.3, "surface_cell": {"a": 8.49, "b": 8.51, "gamma": 90.0}}}, "ground_state": {"method": "r²SCAN", "program": "dft", "energy_above_hull_meV_per_atom": 0, "magnetic_order": "none"}, "notes_on_the_results": {"notes": ["Relaxing moves Zn atoms by up to 1.2 Å, so the values are of a face that has rearranged, and may no longer end as it was cut.", "The cut breaks 5.5 Mg–O (2.04 Å), 5.5 Pt–O (2.03 Å) and 5.5 Zn–O (1.92 to 2.06 Å) bonds per nm², for the two new faces together.", "Another cut of this face, which the learned potential puts about as low or lower, wasn't calculated to the end or failed a check."]}, "run_times": {"this_property": ["The learned potential PET-OMat, first guess at the structure, which DFT may not use (14 atoms): 8 s on 4 vCPUs (AMD EPYC).", "The learned potential PET-OMat, screening and relaxations of candidate slabs, 3 runs (at most 128 atoms): from 3.9 min (1 face) to 8.8 min (12 faces) on 16 vCPUs, summing to 17 min.", "r²SCAN single point, 13 runs: from 19 s (84 atoms, 4 k-points, cell with vacuum) to 5.8 min (70 atoms, 81 k-points, cell with vacuum) on 16 vCPUs, summing to 20 min.", "r²SCAN single point, 4 runs: from 9 s (14 atoms, 80 k-points) to 39 s (42 atoms, 9 k-points, cell with vacuum) on 4 vCPUs (Intel Xeon), summing to 72 s.", "r²SCAN single point, 3 runs: from 13 s (28 atoms, 128 k-points) to 31 s (84 atoms, 8 k-points, cell with vacuum) on 16 vCPUs, summing to 73 s.", "r²SCAN single point, 2 runs: 19 s (28 atoms, 40 k-points) and 27 s (14 atoms, 200 k-points) on 4 vCPUs (Intel Xeon).", "r²SCAN relaxation in a fixed cell (84 atoms, 6 k-points, cell with vacuum, 6 steps): 30 s on 16 vCPUs (AMD EPYC).", "r²SCAN relaxation in a fixed cell, 5 runs (cell with vacuum): from 16 s (42 atoms, 9 k-points, 5 steps) to 2.1 min (140 atoms, 6 k-points, 5 steps) on 16 vCPUs (Intel Xeon), summing to 6.5 min.", "r²SCAN single point with band energies, 3 runs (cell with vacuum): from 96 s (70 atoms, 25 k-points, bands at 22 k-points) to 6.5 min (140 atoms, 16 k-points, bands at 16 k-points) on 16 vCPUs (Intel Xeon), summing to 14 min.", "r²SCAN single point with band energies, 2 runs (14 atoms, bands at 1 k-point): 6 s (48 k-points) and 9 s (5×5×5 k-mesh) on 4 vCPUs (Intel Xeon).", "HSE06 single point with band energies (14 atoms, 5×5×5 k-mesh, bands at 2 k-points): 33 s on 16 vCPUs (Intel Xeon).", "HSE06 single point, 3 runs (cell with vacuum): from 2.0 min to 6.0 min (both of those: 84 atoms, 4 k-points) on 16 vCPUs (Intel Xeon), summing to 10 min.", "Together these used 19 vCPU-hours.", "These runs were for 5 cuts of its faces together."]}}